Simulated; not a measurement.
{"formula": "La2AsN", "space_group": "P2/c", "property": "relaxed structure and formation energy", "method": {"name": "r²SCAN+rVV10", "program": "dft"}, "notes": ["A learned potential took the relaxation's first steps, and DFT finished it. No distortion of lower symmetry was looked for, except any that an order of spins or orbitals brings, so the crystal may be unstable against one.", "The hull is built from a list of measured and predicted phases of these elements, in the same method. Most of those were relaxed by a learned potential and then loosely by DFT, which in a few left the potential's cell as it was.", "A label such as La1 counts that element's sites, in the structure's order.", "The formation energy is relative to double hcp La, grey As and N₂ molecules."], "caution": "Some of these results are doubtful; see the notes after them.", "structure": {"cell": {"a": 6.077, "b": 6.039, "c": 12.405, "beta": 116.65}, "sites": [["La", "4g", 0.0918, 0.224, 0.1009], ["La", "4g", 0.3128, 0.229, 0.8512], ["As", "4g", 0.3849, 0.2695, 0.3751], ["N", "4g", 0.0445, 0.1625, 0.6231]], "relaxed_in": "r²SCAN+rVV10", "before_relaxation": {"source": "a calculated one from the Alexandria database", "space_group": "P2/c", "cell": {"a": 6.142, "b": 6.098, "c": 12.441, "beta": 116.75}, "sites": [["La", "4g", 0.0917, 0.2213, 0.1012], ["La", "4g", 0.3097, 0.2274, 0.8517], ["As", "4g", 0.3845, 0.2696, 0.3752], ["N", "4g", 0.0398, 0.1575, 0.6226]]}}, "values": {"formation_energy_eV_per_atom": -1.583, "energy_above_hull_meV_per_atom": 131, "cohesive_energy_eV_per_atom": 5.66, "band_gap_eV": 0.55, "gap_is_direct": false, "least_direct_gap_eV": 0.58, "density_g_per_cm3": 5.99, "volume_Å3_per_atom": 25.43, "magnetic_order": "none", "dimensions_of_bonding": 3, "is_polar": false, "nearest_neighbours_Å": {"La–N": 2.37, "La–As": 3.04}, "neighbours": {"La1": "2 N at 2.38 and 2.55 Å (89° apart), 3 As (1 at 3.05, 1 at 3.06 and 1 at 3.07 Å) and 5 La at 3.51 to 4.01 Å", "La2": "2 N at 2.37 and 2.59 Å (87° apart), 3 As (1 at 3.04 and 2 at 3.06 Å) and 4 La (1 at 3.49, 1 at 3.89 and 2 at 3.90 Å)", "As": "6 La at 3.04 to 3.07 Å", "N": "4 La at 2.37 to 2.59 Å"}, "lowest_mixture_of_other_formulas": [{"formula": "LaAs", "space_group": "Fm-3m", "share_of_atoms": 0.5, "formation_energy_eV_per_atom": -1.834, "structure_is_from": "the Materials Project"}, {"formula": "LaN", "space_group": "I4mm", "share_of_atoms": 0.5, "formation_energy_eV_per_atom": -1.593, "structure_is_from": "our own calculations"}], "energy_above_that_mixture_meV_per_atom": 131}, "notes_on_the_results": {"notes": ["With a gap as narrow as this crystal's, r²SCAN+rVV10 can put the wrong valley lowest, as it does in Ge.", "Through its 3 As and 2 N, each La shares edges with 6 La, and corners with 9 La (La–As/N–La 90 to 170°).", "Another structure of this formula, one built by analogy with a form of La₂BiN, in space group P4/nmm, lies 51 meV per atom below the crystal. That structure has a formation energy of −1.634 eV per atom and 24.7 Å³ per atom, and is listed with 8 atoms in its primitive cell. On its own mesh of k-points, that structure's gap is zero in r²SCAN+rVV10.", "The LaN in the mixture lies 10 meV per atom below a measured form, which is in space group Fm-3m (COD 1537959).", "No moments survive from a start with parallel spins.", "The band gap is indirect, from a point near k = (0, 0.05, 0) to a point near k = (0, 0.14, 0). At their nearest, the two edges' k-points lie 0.10 Å⁻¹ apart. The least direct gap lies at a point near k = (0, 0.07, 0). Here k is in the reciprocal axes of the conventional cell.", "At its size, the gap in r²SCAN+rVV10 is typically 20 to 40% too narrow, by our tests, and can be under half the real one."], "on_the_method": {"known_error": "On compounds with a large volume per atom in our tests, it missed measured formation enthalpies by 0.06 eV per atom and volumes by 1.7% on average. Its competing phases and elements may have used any of our builds. Put on one zero, their energies agreed within 0.13 meV per atom in nine of ten, but about one magnetic run in fifty ended in another state."}}, "run_times": {"relaxation_and_ground_state": ["The learned potential PET-MAD, first guess at the structure, which DFT may not use (16 atoms): 16 s on 4 vCPUs (AMD EPYC).", "r²SCAN+rVV10 single point (16 atoms, 24 k-points, spin-polarised): 33 s on 4 vCPUs (Intel Xeon).", "r²SCAN+rVV10 single point, 2 runs (16 atoms): 20 s (100 k-points) and 24 s (128 k-points) on 16 vCPUs (Intel Xeon).", "r²SCAN+rVV10 relaxation (16 atoms, 48 k-points, 7 steps): 20 s on 16 vCPUs (Intel Xeon).", "r²SCAN+rVV10 single point with band energies, 3 runs (16 atoms, 60 k-points): from 8 s (bands at 10 k-points) to 32 s (bands at 115 k-points) on 16 vCPUs, summing to 59 s.", "Together these used 36 vCPU-minutes."]}}